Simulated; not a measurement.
{"formula": "LaSnSe", "space_group": "I4/mmm", "property": "band gap", "method": {"name": "HSE06, without phonons or spin–orbit coupling, but for the values that name the coupling", "program": "dft", "known_error": "In our tests HSE06 closed several narrow gaps, of up to 0.3 eV, and an optical one of 0.75 eV. A zero can also be false where the real crystal has a lower symmetry."}, "notes": ["The calculation keeps the crystal's symmetry, so it could miss a gap that needs orbitals or charges to order, or atoms to pair."], "structure": {"cell": {"a": 4.203, "c": 19.17}, "sites": [["La", "4e", 0, 0, 0.1521], ["Sn", "4c", 0, 0.5, 0], ["Se", "4e", 0, 0, 0.3129]], "relaxed_in": "r²SCAN+rVV10", "starting_structure": "a calculated one from the Alexandria database"}, "values": {"band_gap_eV": 0.0, "band_gap_with_spin_orbit_eV": 0.0}, "ground_state": {"method": "r²SCAN+rVV10", "program": "dft", "energy_above_hull_meV_per_atom": 25, "band_gap_eV": 0.0, "band_gap_with_spin_orbit_eV": 0.0, "magnetic_order": "none"}, "notes_on_the_results": {"notes": ["When HSE06 is made self-consistent with spin–orbit coupling, there is still no gap."]}, "run_times": {"this_property": ["HSE06 single point with band energies (6 atoms, 147 k-points, bands at 7 k-points): 21 s on 16 vCPUs (AMD EPYC).", "r²SCAN+SOC single point with band energies (6 atoms, 243 k-points, with a search for the band edges over many further k-points): 10 s on 16 vCPUs (AMD EPYC).", "HSE06+SOC single point with band energies (6 atoms, 147 k-points, bands at 4 k-points): 3.4 min on 16 vCPUs (AMD EPYC).", "r²SCAN single point, 2 runs (6 atoms): 5 s (64 k-points) and 11 s (576 k-points) on 4 vCPUs (AMD EPYC).", "r²SCAN single point with band energies (6 atoms, 256 k-points, bands at 157 k-points): 36 s on 4 vCPUs (Intel Xeon).", "Together these used 66 vCPU-minutes."]}}